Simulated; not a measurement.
{"formula": "K2TeBr2Cl4", "space_group": "I4/m", "property": "relaxed structure and formation energy", "method": {"name": "r²SCAN+rVV10", "program": "dft"}, "notes": ["A learned potential took the relaxation's first steps, and DFT finished it. No distortion of lower symmetry was looked for, except any that an order of spins or orbitals brings, so the crystal may be unstable against one.", "The values with spin–orbit coupling rest on a further run, with no atom moved. All the others leave it out.", "The hull is built from a list of measured and predicted phases of these elements, in the same method. Most of those were relaxed by a learned potential and then loosely by DFT, which in a few left the potential's cell as it was.", "The formation energy is relative to bcc K, trigonal Te, solid Br₂ and Cl₂ molecules.", "Our list of phases has no other structure of this formula, so none was compared.", "The gap of a halide in r²SCAN+rVV10 is typically 25 to 35% too narrow, by our tests.", "With spin–orbit coupling a gap in r²SCAN+rVV10 is usually too narrow, so it needn't be nearer the real one than the gap without."], "structure": {"cell": {"a": 7.058, "c": 10.682}, "sites": [["K", "4d", 0, 0.5, 0.25], ["Te", "2a", 0, 0, 0], ["Br", "4e", 0, 0, 0.2542], ["Cl", "8h", 0.1863, 0.3088, 0]], "relaxed_in": "r²SCAN+rVV10", "before_relaxation": {"source": "a calculated one, made by putting other elements into a structure from the Materials Project or the Crystallography Open Database and relaxing it with the learned potential PET-OMat", "space_group": "I4/m", "cell": {"a": 7.475, "c": 10.761}, "sites": [["K", "4d", 0, 0.5, 0.25], ["Te", "2a", 0, 0, 0], ["Br", "4e", 0, 0, 0.2539], ["Cl", "8h", 0.166, 0.3009, 0]]}}, "values": {"formation_energy_eV_per_atom": -1.396, "energy_above_hull_meV_per_atom": 4, "cohesive_energy_eV_per_atom": 2.79, "band_gap_eV": 2.5, "gap_is_direct": false, "least_direct_gap_eV": 2.85, "density_g_per_cm3": 3.17, "volume_Å3_per_atom": 29.56, "magnetic_order": "none", "formation_energy_with_spin_orbit_eV_per_atom": -1.389, "band_gap_with_spin_orbit_eV": 2.39, "least_direct_gap_with_spin_orbit_eV": 2.73, "dimensions_of_bonding": 3, "is_polar": false, "nearest_neighbours_Å": {"Te–Cl": 2.55, "Te–Br": 2.72, "K–Cl": 3.27}, "neighbours": {"K": "4 Cl at 3.27 Å and 4 Br at 3.53 Å", "Te": "4 Cl at 2.55 Å and 2 Br at 2.72 Å [TeCl₄Br₂ octahedron]", "Br": "1 Te at 2.72 Å and 4 K at 3.53 Å", "Cl": "1 Te at 2.55 Å and 2 K at 3.27 Å"}, "lowest_mixture_of_other_formulas": [{"formula": "K2TeCl6", "space_group": "P2_1/c", "share_of_atoms": 0.667, "formation_energy_eV_per_atom": -1.523, "structure_is_by_analogy": true}, {"formula": "K2TeBr6", "space_group": "P2_1/c", "share_of_atoms": 0.333, "formation_energy_eV_per_atom": -1.154, "structure_is_from": "the Materials Project"}], "energy_above_that_mixture_meV_per_atom": 4}, "notes_on_the_results": {"notes": ["No moments survive from a start with parallel spins.", "The band gap is indirect, from the zone-boundary point k = (0, 0, 1) to the zone-boundary point k = (0.5, 0, 0.5). The least direct gap lies at the zone-boundary point k = (0.5, 0, 0.5). Here k is in the reciprocal axes of the conventional cell."], "on_the_method": {"known_error": "On compounds with a large volume per atom in our tests, it missed measured formation enthalpies by 0.06 eV per atom and volumes by 1.7% on average. Its competing phases and elements may have used any of our builds. Put on one zero, their energies agreed within 0.13 meV per atom in nine of ten, but about one magnetic run in fifty ended in another state."}}, "run_times": {"relaxation_and_ground_state": ["The learned potential PET-MAD, first guess at the structure, which DFT may not use (9 atoms): 10 s on 4 vCPUs (Intel Xeon).", "r²SCAN+rVV10 single point, 3 runs (9 atoms): from 8 s (3×3×3 k-mesh) to 17 s (144 k-points) on 4 vCPUs (Intel Xeon), summing to 41 s.", "r²SCAN+rVV10 relaxation (9 atoms, 4×4×4 k-mesh, 6 steps): 11 s on 16 vCPUs (Intel Xeon).", "r²SCAN+rVV10 single point with band energies (9 atoms, 4×4×4 k-mesh, bands at 54 k-points): 4 s on 16 vCPUs (AMD EPYC).", "r²SCAN+rVV10 single point with band energies (9 atoms, 4×4×4 k-mesh, bands at 29 k-points): 20 s on 4 vCPUs (Intel Xeon).", "r²SCAN+rVV10+SOC single point with band energies, 2 runs (9 atoms, 3×3×3 k-mesh): 4 s (bands at 9 k-points) and 4 s (with a search for the band edges over many further k-points) on 16 vCPUs (AMD EPYC).", "Together these used 11 vCPU-minutes."]}}